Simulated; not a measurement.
{"formula": "CoGa2O4", "space_group": "Imma", "property": "the electronic and static permittivities, Born charges and optical vibrations at Γ", "method": {"name": "the dielectric response, starting from the crystal as relaxed in r²SCAN+rVV10", "program": "our DFT code", "run_in": "r²SCAN+rVV10, with HSE06's ε∞", "as_run": ["Our DFT code calculated the vibrations at Γ and the Born charges in r²SCAN+rVV10, from the forces and the Berry phases with atoms moved, for the relaxed crystal, in its magnetic order. Perturbation theory here doesn't take that functional with spin, so the electronic permittivity is HSE06's, on the same structure. In our tests HSE06's electronic permittivity was 5% below the measured one in MnO, and 7 to 25% below PBEsol+U's in four oxides."], "by_quantity": ["birefringence: HSE06, on the structure from r²SCAN+rVV10, of the electrons alone, at long wavelengths; in size", "electronic permittivity: HSE06, on the structure from r²SCAN+rVV10", "refractive index: HSE06, on the structure from r²SCAN+rVV10, of the electrons alone, at long wavelengths"], "in_general": "Perturbation theory gives the electronic permittivity and, except in most magnets, the Born charges. Where it can't take the ground state's functional, another stands in. Harmonic vibrations give the ions' part. Against measurements, r²SCAN's electronic permittivity was typically 5% off (HSE06's 2%), at worst 31% high or 66% low, and the top frequency 3%. Across 120 crystals, r²SCAN's static permittivity was typically 4% off below 20, and 21% above. Our DFT code gives the electrons' response and force constants. A repeat uses VASP. Our own scripts take slopes where runs give only forces or Berry phases, impose symmetry and sum rules, find the modes, and apply Gonze and Lee's formulas.", "caveats": ["The real crystal is a cubic spinel with somewhat over half its Co on octahedral sites, mixed with Ga, and the rest on tetrahedral ones. This is an ordered model with all of it on octahedral sites, in Imma, whose a and b axes lie at 45° to the cube's."]}, "notes": ["Our DFT code calculated the vibrations at Γ and the Born charges in r²SCAN+rVV10, from the forces and the Berry phases with atoms moved, for the relaxed crystal, in its magnetic order. Perturbation theory here doesn't take that functional with spin, so the electronic permittivity is HSE06's, on the same structure. In our tests HSE06's electronic permittivity was 5% below the measured one in MnO, and 7 to 25% below PBEsol+U's in four oxides."], "structure": {"cell": {"a": 5.755, "b": 5.911, "c": 8.344}, "sites": [["Co", "4c", 0.25, 0.25, 0.25], ["Ga", "4a", 0, 0, 0], ["Ga", "4e", 0, 0.25, 0.6343], ["O", "8h", 0, 0.0053, 0.2352], ["O", "8i", 0.2351, 0.25, 0.9984]], "relaxed_in": "r²SCAN+rVV10", "starting_structure": "a calculated one from the Alexandria database"}, "values": {"electronic_permittivity": "3.89 (in HSE06, on the structure from r²SCAN+rVV10)", "static_permittivity": 10.3, "refractive_index": "1.973 (in HSE06, on the structure from r²SCAN+rVV10)", "birefringence": "0.023 (in HSE06, on the structure from r²SCAN+rVV10)", "lowest_optical_vibration_at_Γ_in_cm⁻¹": "141 (in r²SCAN+rVV10)", "highest_vibration_at_Γ_without_the_longitudinal_shift_in_cm⁻¹": "716 (in r²SCAN+rVV10)", "highest_vibration_at_Γ_with_the_longitudinal_shift_in_cm⁻¹": 724}, "notes_on_the_results": {"notes": ["Electronic permittivity ε∞, with the ions held: 3.86 along a, 3.95 along b and 3.87 along c, with a mean of 3.89. Well below the gap and above the vibrations, the mean gives a refractive index of 1.973, and the birefringence is 0.023.", "Born charges in e, as means over directions: Co +2.06 (principal values +1.77, +2.19 and +2.23), Ga1 +3.26, Ga2 +3.06, O1 −2.07 (principal values −2.50, −1.92 and −1.80), O2 −2.12 (principal values −2.62, −1.96 and −1.78).", "Static permittivity, with the ions free and the cell held: 11.1 along a, 10.4 along b and 9.27 along c, with a mean of 10.3. Of the 6.37 that the ions add to the mean, 1.45 comes from the vibration at 391 cm⁻¹ (kinetic energy 64% O and 36% Ga), 1.44 from that at 378 cm⁻¹ (63% O and 34% Co) and 1.18 from that at 403 cm⁻¹ (71% O, 18% Co and 11% Ga). The lowest vibration that adds 0.1 or more is at 173 cm⁻¹ (44% Co, 44% Ga and 12% O), and adds 0.12. The polar vibrations' mean frequency, weighted by what each adds and taken over inverse squares, is 336 cm⁻¹. That leaves out those under 150 cm⁻¹, which together add only 0.07.", "Optical vibrations at Γ, without the longitudinal shift, run from 141 to 716 cm⁻¹, and number 39. The lowest one's kinetic energy is 70% Co and 22% Ga, and the highest one's 100% O. With the field that a long polar wave brings, the highest frequency in any direction is 724 cm⁻¹, and that vibration's kinetic energy is 81% O and 15% Ga.", "For comparison, the crystal was relaxed again and calculated wholly in PBEsol, with a U of 3.32 eV on Co, without dispersion forces. Its volume there is 1.2% larger. That gives a mean electronic permittivity of 4.69 and a static one of 11.4, with the lowest vibration at 136 cm⁻¹."]}, "run_times": {"this_calculation": ["Our DFT code, r²SCAN+rVV10 finite-difference Γ-point phonons with their ground state (28 atoms, 90 k-points, spin-polarised): 85 min on 16 vCPUs (Intel Xeon).", "Our DFT code, r²SCAN+rVV10 single point with Berry-phase polarisation, 16 runs (28 atoms, 245 k-points, spin-polarised): 4.2 to 21 min each on 16 vCPUs, summing to 3.0 h.", "Our DFT code, HSE06 single point (28 atoms, 36 k-points, spin-polarised): 10 min on 16 vCPUs (Intel Xeon).", "Our DFT code, HSE06 DFPT permittivity and Born charges with their ground state (28 atoms, 36 k-points, spin-polarised): 30 min on 32 vCPUs (AMD EPYC).", "Our DFT code, PBEsol+U single point, 2 runs (28 atoms, 36 k-points, spin-polarised): 20 to 23 s each on 4 vCPUs (AMD EPYC).", "Our DFT code, PBEsol+U single point (28 atoms, 150 k-points, spin-polarised): 19 s on 16 vCPUs (AMD EPYC).", "Our DFT code, PBEsol+U search for the lowest filling of the orbitals (28 atoms, 8 k-points, spin-polarised, light settings): 60 s on 4 vCPUs (AMD EPYC).", "Our DFT code, PBEsol+U relaxation (28 atoms, 36 k-points, spin-polarised, 7 steps): 52 s on 16 vCPUs (AMD EPYC).", "Our DFT code, PBEsol+U single point with band energies, 2 runs (28 atoms, 150 k-points, spin-polarised): 27 s (bands at 72 k-points) and 44 s (bands at 4 k-points) on 16 vCPUs.", "Our DFT code, PBEsol+U DFPT Γ-point phonons, permittivity and Born charges with their ground state (28 atoms, 90 k-points, 360-point k-mesh for the field's response in a reduced basis, spin-polarised): 2.1 h on 16 vCPUs (Intel Xeon).", "Together these used 124 vCPU-hours."]}}